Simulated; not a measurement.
{"formula": "ErPO4", "space_group": "I4_1/amd", "property": "point defect", "of": {"defect": "interstitial Er"}, "method": {"name": "HSE06 supercell at one k-point, with the atoms held where r²SCAN left them after a search in PBEsol, and corrected for its size, with the 4f electrons of Er held in the core, as many as Er³⁺ has", "program": "VASP 6.6.1, with our DFT code for the band gap and the permittivities, and pydefect 0.10.1 for the correction", "known_error": "This sort of defect wasn't checked systematically, but donors' levels deeper than 0.1 eV were 0.3 eV from measured ones on average, and anion vacancies' 0.5 eV; any level at which the 4f shell of Er gains or loses an electron is missing, and so is any charge that needs one."}, "notes": ["Charges from +3 to −3 were calculated, in a supercell of 72 atoms whose images lie 9.7 Å apart. There, at one mean-value k-point, away from Γ, VASP relaxed 18 defect structures with PBEsol, and then, with r²SCAN, the best at each charge that the defect held. A relaxation stops, often at its first step in the second functional, once it is predicted to gain under 4 meV more in the first or 8 meV in the second, and that gain is counted. One that runs out of steps may have up to 50 meV left. The size correction (after Kumagai and Oba) uses a static permittivity of 8.0 to 9.2 by axis.", "Only its likeliest places were calculated, so a lower one may have been missed. Only the nearest neighbours are listed, so longer bonds may be left out.", "The remaining notes are on the crystal's structure and ground state.", "Er is calculated as trivalent, with its 4f electrons held in the core, so their moment and levels are left out. Its PAW file is pslibrary's, regenerated with an added f projector that was set by agreement with VASP.", "The gap in r²SCAN is usually too narrow, but the 4f levels that are left out, above all Pr's and Tb's, can really lie inside a wide gap, and make the real one narrower still."], "caution": "Some of these results are doubtful; see the notes after them.", "values": {"host_band_gap_eV": 8.09, "stable_charges": [3, 1, -1, -3], "transition_levels": [{"charges": "+3/+1", "above_valence_band_eV": 4.11, "below_conduction_band_eV": 3.98}, {"charges": "+1/-1", "above_valence_band_eV": 5.39, "below_conduction_band_eV": 2.69}, {"charges": "-1/-3", "above_valence_band_eV": 6.67, "below_conduction_band_eV": 1.42}]}, "structure": {"origin_choice": 2, "cell": {"a": 6.835, "c": 5.971}, "sites": [["Er", "4a", 0, 0.75, 0.125], ["P", "4b", 0, 0.25, 0.375], ["O", "16h", 0, 0.0741, 0.2138]], "relaxed_in": "r²SCAN", "starting_structure": "a measured one from the Crystallography Open Database"}, "ground_state": {"method": "r²SCAN", "program": "our DFT code", "energy_above_hull_meV_per_atom": 0, "magnetic_order_without_4f_moments": "none"}, "notes_on_the_results": {"notes": ["VASP then ran HSE06 on seven of the defect's structures and on the perfect cell, with the atoms held. Those are the states that were stable in r²SCAN or might become so, and the hybrid hasn't tested any other charge. The valence-band top is the perfect cell's highest level, moved by r²SCAN's step from its k-point to the true top, and the gap of 8.1 eV is HSE06's by our DFT code. The 4f electrons of Er are held in the core, so any band edge, level or trapping that they would bring is left out.", "As the Fermi level rises through the gap, the defect's charge goes from +3 to +1, then −1, then −3. (+3/+1) lies 4.11 eV above the valence-band top and 3.98 eV below the conduction-band bottom. It takes more than one electron at once (negative U), and there the charge +2 lies 0.32 eV higher. (+1/−1) lies 5.39 eV above the valence-band top and 2.69 eV below the conduction-band bottom. It takes more than one electron at once (negative U), and there the charge 0 lies 0.43 eV higher. (−1/−3) lies 6.67 eV above the valence-band top and 1.42 eV below the conduction-band bottom. It takes more than one electron at once (negative U), and there the charge −2 lies 0.46 eV higher.", "Counting from the valence-band top, the study from r²SCAN's energies, in the same gap, has (+3/+1) at 4.06 eV; (+1/−1) at 5.33 eV; (−1/−3) at 6.61 eV.", "At a charge of +3, it has 7 O at 2.11 to 2.52 Å. At a charge of +1, it has 4 O at 1.95 to 2.26 Å, and one P atom has moved 1.3 Å away from it. At a charge of −1, it has 4 O at 2.02 to 2.35 Å, and one P atom has moved 1.1 Å away from it. At a charge of −3, it has 5 O at 2.05 to 2.31 Å, and one P atom has moved 1.3 Å away from it.", "HSE06 often makes so wide a gap too narrow, by a few tenths of an eV or, in the widest, by over 2 eV, so levels may lie further from one edge or both than is given, and one just inside the true gap may be missed.", "The remaining notes are on the crystal's structure and ground state.", "Learned potentials relaxed some other structures of this formula and put them higher, and DFT didn't calculate them, so one may still be lower."]}, "run_times": {"this_property": ["Our DFT code, r²SCAN single point (12 atoms, 4×4×4 k-mesh): 5 s on 4 vCPUs (Intel Xeon 6975P-C).", "Our DFT code, HSE06 single point with band energies (12 atoms, 32 k-points, bands at 1 k-point): 18 s on 16 vCPUs (AMD EPYC).", "Our DFT code, r²SCAN single point with band energies (12 atoms, 5×5×5 k-mesh, bands at 4 k-points): 6 s on 4 vCPUs (AMD EPYC).", "Our DFT code, r²SCAN DFPT Γ-point phonons, permittivity and Born charges with their ground state (12 atoms, 4×4×4 k-mesh): 47 s on 16 vCPUs (AMD EPYC).", "pydefect, finite-size charge corrections, 27 runs: 2 to 3 s each on 4 vCPUs (AMD EPYC), summing to 59 s.", "Its runs, timed or not, include those on the perfect crystal, and the semilocal search for the defect's structures."]}}